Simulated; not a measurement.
{"material": "amorphous Si₅₃Mg₃₉B₈ oxynitride with 27% N", "nominal_atomic_percent": {"B": 3.36, "Mg": 16.36, "N": 15.67, "O": 42.37, "Si": 22.24}, "how_its_cells_were_made": "The learned potential PET-MAD-S 1.6 cooled 6 melts of about 98 atoms (starting temperature 3900 to 4400 K) at 110 to 120 K/ps, with its pressure corrected to DFT's, to 45% of their starting temperature, and then to 300 K in a few ps. VASP, in r²SCAN+rVV10 without spin, then relaxed each glass's atoms and volume at 0 K. Springs kept the hot anions from pairing. So fast a quench leaves more disorder than a real glass has, and the composition may really crystallise or unmix.", "caution": "Some of these results are doubtful; see the notes after them.", "cell": "Number 5 of 6. One cell's values scatter about the glass's.", "atoms_in_the_cell": {"B": 4, "Mg": 16, "N": 16, "O": 42, "Si": 22}, "structure": {"method": "A learned potential's quench, last relaxed in r²SCAN+rVV10 by our DFT code.", "cubic_cell_side_angstrom": 10.469, "positions_angstrom": {"B": [[0.4, 5.67, 9.08], [2.84, 10.35, 0.55], [6.31, 1.12, 0.52], [5.54, 0.2, 4.36]], "Mg": [[8.96, 9.83, 7.27], [0.09, 0.94, 0.27], [8.17, 4.32, 9.01], [3.77, 7.14, 8.54], [8.7, 6.09, 0.79], [2.16, 7.4, 3.25], [0.4, 1.65, 7.85], [8.72, 6.71, 6.75], [2.0, 2.2, 4.95], [2.61, 9.53, 6.38], [4.45, 3.83, 4.76], [8.25, 2.12, 6.06], [1.44, 8.17, 0.3], [5.01, 9.98, 9.54], [6.77, 5.68, 4.3], [2.79, 4.29, 7.4]], "N": [[5.35, 7.41, 4.09], [1.59, 10.14, 0.27], [9.42, 2.08, 1.5], [7.49, 4.4, 0.81], [9.11, 6.75, 2.92], [6.66, 1.89, 1.64], [0.13, 5.81, 7.56], [7.4, 0.94, 7.53], [7.14, 6.11, 8.09], [7.9, 7.76, 10.19], [9.95, 4.96, 10.01], [5.88, 4.09, 3.12], [7.09, 10.46, 10.39], [6.24, 9.88, 5.38], [4.62, 0.14, 7.56], [8.04, 2.33, 4.06]], "O": [[9.12, 3.53, 7.21], [5.53, 1.6, 9.94], [3.82, 8.04, 2.06], [10.01, 8.28, 7.02], [1.11, 3.49, 6.36], [6.14, 3.7, 8.48], [5.31, 8.05, 9.29], [6.1, 4.66, 5.94], [0.52, 7.17, 9.38], [7.04, 8.87, 7.64], [3.16, 5.69, 2.25], [3.05, 6.98, 10.37], [5.54, 1.59, 4.28], [6.45, 8.73, 1.89], [1.49, 3.93, 1.28], [9.8, 4.06, 3.09], [9.85, 0.68, 6.11], [9.63, 5.33, 5.29], [1.15, 5.62, 3.52], [0.8, 8.08, 2.14], [4.81, 10.03, 3.42], [0.73, 2.44, 9.62], [9.51, 0.33, 8.98], [4.11, 10.38, 0.71], [2.73, 3.41, 3.61], [7.54, 7.29, 5.4], [9.96, 9.36, 4.06], [8.97, 9.27, 1.67], [1.7, 4.85, 9.17], [3.63, 2.54, 6.16], [5.47, 6.14, 1.22], [8.1, 2.41, 9.73], [2.82, 8.05, 4.92], [1.75, 0.14, 4.98], [2.2, 7.96, 7.57], [2.12, 0.82, 7.48], [4.95, 7.63, 6.48], [4.35, 5.39, 7.95], [3.67, 2.69, 8.65], [4.76, 3.9, 0.39], [3.52, 5.51, 5.36], [0.19, 1.65, 3.87]], "Si": [[10.3, 4.46, 6.57], [5.92, 4.55, 1.44], [0.69, 7.45, 7.76], [0.17, 0.22, 4.73], [6.22, 10.33, 7.05], [5.89, 5.07, 7.5], [2.1, 4.51, 2.65], [5.16, 8.56, 2.82], [6.2, 8.14, 5.46], [8.05, 2.79, 0.89], [6.83, 7.6, 8.89], [3.58, 1.5, 7.44], [3.93, 6.63, 1.17], [9.98, 5.53, 3.67], [9.44, 2.47, 3.12], [6.56, 2.47, 3.28], [9.79, 8.34, 2.75], [0.82, 3.91, 10.26], [7.62, 9.02, 0.78], [7.98, 0.89, 9.12], [4.0, 7.01, 5.23], [5.01, 3.08, 9.5]]}}, "density": {"method": "The volume that VASP's r²SCAN+rVV10 gave after the learned potential's quench.", "known_error": "It was 4% from the measured density (root mean square) in 45 oxide glasses and dense films.", "g_per_cm3": 2.82}, "thermal_conductivity": {"method": "Calculated by the harmonic theory of Allen and Feldman, in r²SCAN+rVV10 without spin, by our plane-wave PAW DFT code. That relaxed the cell's atoms again at its volume, to 0.003 eV/Å, and found its force constants by perturbation theory, at 500 eV and Γ. They were interpolated to 4×4×4 wavevectors, with the long-ranged forces of the Born charges. A mode's diffusivity sums its couplings to the others by the heat flux, and we gave that sum's delta function a Gaussian's standard deviation of 1.5 meV, which is four spacings of the lower half of the modes. The modes have Bose–Einstein statistics, and the structure is frozen at every temperature. Anharmonicity, the long free paths of sound waves, any electrons' heat and a film's interfaces are left out.", "known_error": "It usually reads low, and it failed its check on films. For about 55 bulk oxide glasses at room temperature, it gave a median 0.8 of the measured value, and 0.65 to 1.1 for eight in ten. About a quarter of those were measured as diffusivities, which we multiplied by our own heat capacities. For 19 oxide and nitride films the median was 0.8 too, but that range was 0.5 to 1.6, and it predicted the changes between one laboratory's films no better than assuming none. In–Zn and In–Ga–Zn oxides read 0.45 to 0.75, and no oxide of Hf or Zr could be checked. Other temperatures are nearly unchecked, and the cold values can be much lower still, as Si₃N₄'s was at 100 K.", "at_300_k_w_per_m_k": 1.11, "along_x_y_and_z_at_300_k_w_per_m_k": [0.979, 1.17, 1.17], "by_temperature_w_per_m_k": {"100 K": 0.491, "150 K": 0.732, "200 K": 0.901, "250 K": 1.02, "300 K": 1.11, "400 K": 1.22, "500 K": 1.29, "600 K": 1.33}}, "dielectric_response": {"method": "Perturbation theory in r²SCAN+rVV10 by our DFT code, on a shifted 2×2×2 mesh, with the ions' part from the harmonic modes at Γ. One soft mode can dominate that part in a cell.", "known_error": "These weren't themselves checked against measurements. In 356 oxide cells both constants were a median 2% above those of a method in VASP, whose static constant erred by about 25% against measured oxides. That one was 1.6 to 1.8 times too high for five of nine films with much La or Zr, and only 0.4 to 0.6 of the four highest measured constants, those of Nb₂O₅, SrTa₂O₆, LaLuO₃ and a bismuth borate.", "electronic_dielectric_constant": 2.92, "static_dielectric_constant": 7.78, "mean_born_charges_e": {"B": 1.93, "Mg": 2.08, "N": -2.09, "O": -1.8, "Si": 3.1}}, "notes_on_the_results": {"caution": ["In this cell, as last relaxed in r²SCAN+rVV10 by our DFT code, boron has only two neighbours within 2 Å at 1 of 4 sites. The learned potential's fast quench often leaves such atoms, which a real glass needn't have. In r²SCAN+rVV10, cells with them typically have a harmonic mode at 1,800 to 2,100 cm⁻¹, which cells without them lack."]}, "run_times": ["r²SCAN+rVV10 relaxation, perturbation theory with a field and Allen–Feldman sums in our DFT code (100 atoms): 384 s on 16 vCPUs (AMD EPYC)."]}